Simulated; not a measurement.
{"formula": "TaFeAs", "space_group": "Pnma", "property": "phonon-limited electrical resistivity", "method": {"name": "An attempt at harmonic phonons and their coupling to each spin's electrons by linear response in PBEsol, without spin–orbit coupling", "program": "dft", "known_error": "It leaves out magnons and disorder of the spins, and in our tests it gave 0.24 to 0.79 times the measured resistivities of seven magnets that are ordered at 300 K, and Fe's current a polarisation of 21%, against 77% measured in a film (arXiv:2412.20531)."}, "notes": ["It's in PBEsol since we don't run r²SCAN's linear response on magnets.", "The remaining notes are on the crystal's structure and ground state.", "A real form can lie above another if it is made at high pressure or temperature. DFT can also misrank two forms, as r²SCAN puts rutile above anatase, and hcp Co above bcc.", "r²SCAN puts the magnetic metals Cr, Fe and Co too low in energy beside many of their compounds, so one that has been made can seem unstable, most of all where that element is among its competing phases.", "r²SCAN can give a metal moments that are too large, or that the real one lacks, and can choose the wrong order."], "caution": "The crystal's structure or ground state is in some doubt; see the notes after the results.", "values": {"resistivity_300K_microohm_cm": null}, "structure": {"cell": {"a": 6.289, "b": 3.715, "c": 7.152}, "sites": [["Ta", "4c", 0.0214, 0.25, 0.1772], ["Fe", "4c", 0.1464, 0.25, 0.565], ["As", "4c", 0.2746, 0.25, 0.8789]], "relaxed_in": "r²SCAN", "starting_structure": "a calculated one from the Materials Project"}, "ground_state": {"method": "r²SCAN", "program": "dft", "energy_above_hull_meV_per_atom": 160, "magnetic_order": "antiferromagnetic"}, "notes_on_the_results": {"notes": ["No value is given. PBEsol loses its moments, so the response would be of another state than the ground state's. Either state may be the real one.", "The remaining notes are on the crystal's structure and ground state.", "Another structure of this formula, one from Alexandria in space group F-43m, lies 107 meV per atom below the crystal.", "In its magnetic order, a distortion shifts atoms by up to 0.01 Å, which is averaged out in the structure that is given."]}, "run_times": {"this_property": ["PBEsol single point (24 atoms, 36 k-points, spin-polarised): 78 s on 4 vCPUs (Intel Xeon).", "PBEsol single point (24 atoms, 288 k-points, spin-polarised): 3.0 min on 16 vCPUs (Intel Xeon).", "PBEsol relaxation, 2 runs (24 atoms): 16 s (288 k-points, 2 steps) and 1.7 min (120 k-points, 8 steps) on 16 vCPUs.", "Together these used 86 vCPU-minutes."]}}